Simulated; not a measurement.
{"formula": "YNbO2(TeO3)2", "space_group": "Cmce", "property": "electronic permittivity and Born charges", "method": {"name": "HSE06 perturbation theory, with the ions held, on the structure from r²SCAN", "program": "dft", "known_error": "In our tests of HSE06 on 19 crystals without moments, the electronic permittivity was typically 2% from the measured one, and at worst 35% too low."}, "notes": ["The indices and the reflectance, at normal incidence, hold well below the gap and above the vibrations, and the polarisability is by Clausius and Mossotti's relation. A single permittivity is a mean over directions, and the single index and the reflectance follow from the mean electronic permittivity. The principal indices are listed lowest first, and the birefringence is their spread.", "Tensors have x along a and y in the plane of a and b, and a Born tensor is that of the atom at its site's listed position, with a row for each direction of the field. An element's sites are numbered in the structure's order.", "The values leave out spin–orbit coupling.", "The remaining notes are on the crystal's structure and ground state.", "The gap in r²SCAN is typically 20 to 30% too narrow, by our tests."], "caution": "Some of these results are doubtful; see the notes after them.", "structure": {"cell": {"a": 7.616, "b": 8.015, "c": 21.968}, "sites": [["Y", "8d", 0.2476, 0, 0], ["Nb", "8e", 0.25, 0.0043, 0.25], ["Te", "8f", 0, 0.1781, 0.1307], ["Te", "8f", 0, 0.1922, 0.3936], ["O", "8e", 0.25, 0.2793, 0.25], ["O", "8f", 0, 0.0153, 0.5645], ["O", "8f", 0, 0.0289, 0.2703], ["O", "8f", 0, 0.0707, 0.0555], ["O", "16g", 0.1858, 0.0403, 0.1605], ["O", "16g", 0.1902, 0.2424, 0.9432]], "relaxed_in": "r²SCAN", "starting_structure": "a calculated one from the Materials Project"}, "values": {"electronic_permittivity": 4.31, "refractive_index": 2.08, "principal_refractive_indices": [2.015, 2.015, 2.193], "birefringence": 0.178, "reflectance_below_the_gap": 0.122, "electronic_polarisability_Å3_per_formula_unit": 21.0, "electronic_permittivity_tensor": [[4.81, 0, 0], [0, 4.06, 0], [0, 0, 4.06]], "born_charges_e": [{"site": "Y", "mean": 4.11, "tensor": [[3.95, 0, 0], [0, 3.87, 0.09], [0, 0.13, 4.53]]}, {"site": "Nb", "mean": 7.35, "tensor": [[9.26, 0, 0.39], [0, 7.0, 0], [0.21, 0, 5.8]]}, {"site": "Te1", "mean": 4.0, "tensor": [[4.57, 0, 0], [0, 3.33, -0.11], [0, -0.83, 4.08]]}, {"site": "Te2", "mean": 3.48, "tensor": [[4.21, 0, 0], [0, 3.28, -0.09], [0, 0.05, 2.95]]}, {"site": "O1", "mean": -2.65, "tensor": [[-1.36, 0, -0.08], [0, -5.41, 0], [-0.08, 0, -1.19]]}, {"site": "O2", "mean": -2.0, "tensor": [[-1.81, 0, 0], [0, -2.38, 0.76], [0, -0.03, -1.82]]}, {"site": "O3", "mean": -3.28, "tensor": [[-6.87, 0, 0], [0, -1.29, -0.1], [0, -0.11, -1.68]]}, {"site": "O4", "mean": -2.13, "tensor": [[-1.97, 0, 0], [0, -1.48, -0.45], [0, -1.0, -2.94]]}, {"site": "O5", "mean": -2.37, "tensor": [[-2.65, 0.83, -1.04], [0.28, -1.52, 0.43], [-0.85, 0.9, -2.93]]}, {"site": "O6", "mean": -2.07, "tensor": [[-2.34, 0.25, -0.89], [0.39, -1.94, 0.54], [-0.34, 0.19, -1.93]]}]}, "ground_state": {"method": "r²SCAN", "program": "dft", "energy_above_hull_meV_per_atom": 0, "magnetic_order": "none"}, "notes_on_the_results": {"notes": ["The structure's stability wasn't tested in HSE06. In r²SCAN a vibration at Γ is imaginary, at 72i cm⁻¹."]}, "run_times": {"this_property": ["HSE06 single point (48 atoms, 9 k-points): 35 s on 16 vCPUs (AMD EPYC).", "HSE06 DFPT permittivity and Born charges with their ground state (48 atoms, 9 k-points, further k-points of its own for the field's response): 4.2 min on 32 vCPUs (AMD EPYC).", "Together these used 2.4 vCPU-hours."]}}